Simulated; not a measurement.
{"formula": "NbWCo", "space_group": "Fddd", "property": "orbital make-up of the electronic states", "method": {"name": "r²SCAN, with Löwdin's projections of the states", "program": "our DFT code", "known_error": "In our tests on 61 crystals, our DFT code and VASP agreed within 0.05 eV on a centre and 1 point on a share nine times in ten, but another choice of orbitals often changes a share by 10 to 60% of itself, and typically moves a centre by 0.1 eV, or by 0.3 for an early metal's d and 0.7 for a metal's p."}, "notes": ["Our DFT code projects the states on free atoms' orbitals, made orthogonal by Löwdin's method, and our own script averages over energy, so counts and shares are approximate.", "A shell's centre is the mean energy of the middle 80% of its filled states, over all its element's atoms, and its marks are the means around their 10% and 90% points. Its count includes its share of the bonds, so a formally empty shell has one too.", "Energies are from the Fermi level, and states are counted down to −12 eV, or −17 for Nb 4d and W 5d. A shell may have gaps between its marks, so its centre is a mean and needn't be a level. Weight in a distant band can pull a mark far out, and the centre too.", "Densities of states are of both spins, and are converged to about 5%, except beside narrow peaks and in dips. Those at the Fermi level are averaged over about 0.1 eV, so beside a steep edge they take in its tail.", "The rest of the states lies in shells that aren't named, such as most elements' outer s, or in no orbital, as between the atoms. Most metals' empty p shells aren't projected on, so their neighbours' counts and shares take in part of that weight.", "These states are calculated without spin–orbit coupling, which would split W 5d.", "The remaining notes are on the crystal's structure and ground state.", "r²SCAN puts the magnetic metals Cr, Fe and Co too low in energy beside many of their compounds, so one that has been made can seem unstable, most of all where that element is among its competing phases."], "values": {"filled_shells": {"Nb 4d": {"electrons_per_atom": 4.3, "centre_eV": -2.43, "lower_mark_eV": -4.8, "upper_mark_eV": -0.4}, "W 5d": {"electrons_per_atom": 4.9, "centre_eV": -2.54, "lower_mark_eV": -4.6, "upper_mark_eV": -0.6}, "Co 3d": {"electrons_per_atom": 7.8, "centre_eV": -2.35, "lower_mark_eV": -4.0, "upper_mark_eV": -0.8}}, "states_at_the_fermi_level_per_eV_per_atom": 1.05, "mean_states_per_eV_per_atom_in_ranges_from_the_fermi_level": {"−1.5 to 0 eV": 1.2, "−0.3 to 0 eV": 0.93, "0 to 0.3 eV": 0.89, "0 to 1.5 eV": 0.84}, "shares_at_the_fermi_level_percent": {"Nb 4d": 35, "Co 3d": 26, "W 5d": 25, "the rest": 14}, "states_at_the_fermi_level_per_eV_per_atom_of_its_element": {"Nb 4d": 1.11, "W 5d": 0.79, "Co 3d": 0.82}}, "structure": {"origin_choice": 2, "cell": {"a": 4.888, "b": 8.403, "c": 17.102}, "sites": [["Nb", "16g", 0.125, 0.125, 0.045], ["W", "16f", 0.125, 0.4536, 0.125], ["Co", "16g", 0.125, 0.125, 0.5017]], "relaxed_in": "r²SCAN", "starting_structure": "a calculated one from the Alexandria database"}, "ground_state": {"method": "r²SCAN", "program": "our DFT code", "energy_above_hull_meV_per_atom": 107, "magnetic_order": "none"}, "notes_on_the_results": {"notes": ["Within 1.5 eV of the Fermi level the density of states, per eV and atom and averaged over about 0.1 eV, is highest (1.60) at −1.15 eV. Within 1.5 eV of the Fermi level it is lowest (0.59) at +0.65 eV."]}, "run_times": {"this_property": ["Our DFT code, r²SCAN single point with density of states (12 atoms, 9×9×9 k-mesh, 16×16×16 k-mesh for the density of states): 62 s on 16 vCPUs (AMD EPYC)."]}}